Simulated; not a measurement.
{"formula": "HoMn2O5", "space_group": "Pbam", "property": "band gap", "method": {"name": "HSE06, without phonons or spin–orbit coupling", "program": "our DFT code", "known_error": "In our tests on 44 magnetic insulators of 3d metals, HSE06 missed the measured gap, mostly an edge of absorption, by 0.7 eV on average, and was usually too wide."}, "notes": ["Whether the gap is direct is judged in the zone of the magnetic cell, which is twice as large as the crystal's primitive cell and folds its bands.", "Real 4f levels can lie within the gap, and absorb light below it.", "Excitations within a partly filled d shell can absorb light far below this gap.", "The remaining notes are on the crystal's structure and ground state.", "Ho is calculated as trivalent, with its 4f electrons held in the core, so their moment and levels are left out. Its PAW file is pslibrary's, regenerated with an added f projector that was set by agreement with VASP.", "r²SCAN+U can choose the wrong magnetic order, or give one to a crystal that really has none."], "values": {"band_gap_eV": 3.07, "gap_type": "indirect", "least_direct_gap_eV": 3.11, "sizes_of_the_largest_moments_within_atomic_spheres_μB": {"Mn": 3.27}}, "measured": ["Measured on HoMn2O5 (phase not stated): ordered moment 3.38 μB (for Mn, 1.5 K, Mn3+ site, helical order, neutron diffraction).", "Measured on HoMn2O5 (phase not stated): ordered moment 2.9 μB (for Mn, 1.5 K, Mn4+ site, helical order, neutron diffraction)."], "structure": {"cell": {"a": 7.211, "b": 8.462, "c": 5.679}, "sites": [["Ho", "4g", 0.1365, 0.3289, 0], ["Mn", "4e", 0, 0, 0.2542], ["Mn", "4h", 0.0865, 0.6512, 0.5], ["O", "4f", 0, 0.5, 0.27], ["O", "4g", 0.1636, 0.0567, 0], ["O", "4h", 0.1511, 0.0685, 0.5], ["O", "8i", 0.1066, 0.7939, 0.2414]], "relaxed_in": "r²SCAN+U (U = 1.7 eV on Mn)", "starting_structure": "a calculated one from the Materials Project"}, "ground_state": {"method": "r²SCAN+U", "program": "our DFT code", "energy_above_hull_meV_per_atom": 0, "band_gap_eV": 1.75, "magnetic_order_without_4f_moments": "antiferromagnetic"}, "run_times": {"this_property": ["Our DFT code, HSE06 single point with band energies (64 atoms, 8 k-points, bands at 7 k-points, spin-polarised): 21 min on 32 vCPUs (AMD EPYC)."]}}